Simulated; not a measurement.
{"film": "amorphous InGaZnO₄", "defect": "one added H", "method": "Plane-wave PAW DFT in VASP 6.6.1, with the potentials In_d, Ga_d_GW, Zn, O and H, at 450 eV, in a periodic amorphous cell of about 72 metal atoms, made self-consistent at the one k-point (¼, ¼, ¼). Each run begins with a rough one in PBEsol, which in a charged cell gives a BRMIX warning, as it starts from neutral atoms. Every run is a single point at a structure that r²SCAN relaxed in our DFT code, in a cell that a learned potential had quenched. A defect's structure is a minimum from a search about one site. It needn't be the lowest there, nor its charge the stable one. The cell has one defect for about 100 O, and a uniform background cancels any charge. Its O are matched to the perfect film's by the least movement, which also names any vacant site, and a distance from the defect is from the nearest of that site and its H. r²SCAN and LAK are meta-GGAs, and HSE06 is a screened hybrid. A shift is a core electron's binding energy, as XPS sees it, less its element's mean in the perfect cell. An initial-state shift has no hole, and is that of the depth of r²SCAN's 1s level, for the metals too. A shift with the hole comes from the cost in total energy of taking an electron from one atom's O 1s, In 3d, Ga 2p or Zn 2p shell and out of the cell, while the valence electrons relax, without spin, and the atoms and the other core electrons are held. That cost less the 1s level's depth is set against its mean over eight O, or two atoms of that metal, drawn at random from the perfect cell, and the difference is added to the initial-state shift. A defect's cell is aligned with the perfect one on the levels of the half of the atoms that lie furthest from the defect. The atoms described are any hydroxyl's O, the nearest metal to any H on metal and, where electrons are trapped, the nearby metal or pair of metals whose spheres gain most s electrons in r²SCAN. Beside an H, those must also match the metals that hold the electrons in our DFT code. If that leaves no O or no metal, the most changed one is added, which is that within 4 Å whose 1s level the defect moves most, up or down. In, Ga and Zn count as bonded to O within 2.65, 2.35 and 2.5 Å, and to H within 2.45, 2.2 and 2.25, and H to O within 1.3.", "film's_making": "The film is modelled by 8 cubic, periodic and stoichiometric cells of 168 atoms, with no surface and no hydrogen of their own. A learned potential cooled each from a melt, at 10 K/ps from 1,900 to 700 K, at no pressure. r²SCAN relaxed the cells to zero pressure, though a cube keeps a shear stress of about 1 GPa, and aged them: it put a vacancy (neutral, and +2) or a proton at each O, or a hydride beside each metal atom, relaxed, undid that and relaxed again, and kept any form that was over 0.04 eV lower with no O–O or metal–metal bond. A wider search can still find lower ones. A sputtered or ALD film isn't made so, and its structure may differ.", "known_errors": "An initial-state shift can have the wrong sign beside a defect: in our first 450 or so defects, r²SCAN's hole added 0.4 to 1.0 eV at a hydroxyl, and took 0.3 to 1.0 eV from a metal with trapped electrons, 0.2 ± 0.1 from a hydride's metal and 0.1 ± 0.2 from an O beside a vacancy. Beside a charged defect that was alone, with no free carriers, the shifts would be roughly 0.2 eV higher for each positive charge and lower for each negative one, which can be 100% of them, and that isn't added. The few drawn atoms leave the zero of the shifts with a hole unsure by about 0.04 eV, or 8% of a shift of 0.5 eV. In five defects' cells, a cutoff of 600 eV or four k-points moved r²SCAN's shifts by at most 0.01 eV, or 2% of their mean size. Between gases, such shifts were within about 5% of those of PySCF with all electrons, though each metal had only two or three gases. No larger cell was tried, and no second code has repeated a film.", "lab_check": "Against hydroxyls' measured O 1s shifts in eight crystalline hydroxides and oxyhydroxides, r²SCAN's were 14% (0.16 eV) off on average, mostly too small, which passes our bar of 25%. LAK's and HSE06's were 12% off. In amorphous InGaZnO₄, ZnGa₂O₄ and ZnAl₂O₄, seven separations of O 1s from a metal's line, less the same in that metal's own oxide, were 92% (0.23 eV) off in r²SCAN, which misses that bar, though the sources themselves scatter by 0.1 to 0.3 eV. The shifts of metal–metal bonds in GaSe and InSe had the right sign and were 33% too small, but are too few for a test. No shift at a vacancy or a hydride was checked.", "series": "XPS shifts: added H atoms in amorphous InGaZnO₄", "cell": {"name": "cell 6, site 149", "atoms_with_no_defect": "In24 Ga24 Zn24 O96", "side_Å": 12.75, "film's_density_g/cm³": 5.84}, "charge": "−1", "hydrogen_is": "H on metal", "atoms_within_4_Å_of_the_defect_or_described_below,_by_their_numbers_in_this_cell,_xyz_in_Å": "H 168: 0.00 0.00 0.00; Ga 40: -1.20 -0.56 0.85; O 72: 2.04 0.84 -0.92; In 13: -0.14 1.41 -2.04; O 88: -2.15 0.54 -1.28; O 141: -0.94 0.90 2.25; O 147: 0.12 -0.65 -2.56; O 100: -0.20 -1.89 1.90; O 143: -1.53 -2.21 -0.20; In 15: 1.97 -1.15 -1.64; O 80: 0.01 2.91 -0.54; In 18: 0.13 2.61 1.60; Ga 47: 0.04 -3.16 0.35; In 1: -1.85 -1.51 -2.13; O 122: 1.72 -2.70 -0.25; Zn 50: 0.04 -0.44 3.21; O 136: -2.99 -0.34 1.38; In 19: 3.37 1.20 0.63; O 149: 2.15 2.10 2.11; Zn 62: -3.77 0.89 -0.13", "about_this_form": ["This form came from a search for H on metal, which usually isn't the lowest at this charge: in r²SCAN a hydroxyl beside a metal–metal bond is often lower."], "atoms": [{"line": "O 1s of atom 88", "is": "the most changed O within 4 Å", "neighbours_(and_how_many_O_each_metal_has)": "Zn at 2.02 Å (5 O), In at 2.22 Å (6 O), In at 2.24 Å (6 O), In at 2.32 Å (6 O)", "from_the_defect_Å": 2.56, "in_the_perfect_film": "Ga at 1.96 Å (5 O), Zn at 2.09 Å (5 O), In at 2.36 Å (6 O), In at 2.40 Å (6 O)", "moved_from_there_Å": 0.61, "initial-state_shift_in_r²SCAN_eV": -0.4, "of_which_the_change_from_the_perfect_film_eV": -0.59, "shift_with_the_hole_eV": {"r²SCAN": -0.68, "LAK": -0.69, "HSE06": -0.69}}, {"line": "Ga 2p of atom 40", "is": "the nearest metal to an H on metal", "neighbours": "O at 1.89, 1.97, 1.98 and 2.04 Å; H at 1.57 Å; nearest metal Zn at 2.67 Å", "from_the_defect_Å": 1.57, "in_the_perfect_film": "O at 1.86, 1.95, 1.95, 1.96 and 1.96 Å; nearest metal Zn at 2.73 Å", "moved_from_there_Å": 0.24, "initial-state_shift_in_r²SCAN_eV": -0.13, "of_which_the_change_from_the_perfect_film_eV": -0.25, "shift_with_the_hole_eV": {"r²SCAN": -0.26, "LAK": -0.25, "HSE06": -0.31}}], "other_atoms_within_4_Å": {"columns": "the atom (and its neighbours), its distance from the defect in Å, its initial-state shift in r²SCAN, and the change in that from the perfect film, in eV", "rows": ["O 72 (In3Zn) 2.39 -0.27 -0.30", "In 13 (6 O) 2.49 0.29 -0.11", "O 141 (InGaZn2) 2.60 -0.04 -0.28", "O 147 (In3Ga) 2.65 0.00 -0.09", "O 100 (Ga2Zn2) 2.69 -0.39 -0.23", "O 143 (InGa2Zn) 2.70 0.25 -0.20", "In 15 (6 O) 2.81 -0.64 0.01", "O 80 (In2GaZn) 2.96 0.04 -0.03", "In 18 (6 O) 3.07 0.01 0.07", "Ga 47 (5 O) 3.18 -0.13 -0.03", "In 1 (6 O) 3.20 -0.05 -0.08", "O 122 (In2Ga2) 3.22 -0.20 -0.03", "Zn 50 (4 O) 3.24 -0.04 -0.09", "O 136 (Ga2Zn2) 3.32 -0.04 -0.05", "In 19 (5 O) 3.63 -0.30 -0.15", "O 149 (In3Ga) 3.67 0.08 0.02", "Zn 62 (5 O) 3.88 -0.20 -0.39"]}, "initial-state_shifts_in_r²SCAN_of_the_cell's_96_O": {"mean_change_from_the_perfect_film_of_the_10_within_4_Å_eV": -0.18, "greatest_eV": {"here": 0.79, "at_the_same_sites_in_the_perfect_film": 0.78}, "number_over_+0.8_eV": {"here": 0, "at_the_same_sites_in_the_perfect_film": 0}}, "rough_addition_to_the_shifts_beside_the_defect_if_it_were_alone,_with_no_background_or_free_carriers,_as_a_point_charge_in_the_film's_calculated_static_permittivity_eV": -0.2, "mean_seconds_for_one_hole_on_16_vCPUs,_with_the_last_two_starting_from_r²SCAN's_orbitals": {"the start in PBEsol": 326, "r²SCAN": 571, "LAK": 592, "HSE06": 3248}, "run_times": ["r²SCAN ground state, with core levels and field gradients, in VASP, 2 runs (168 to 169 atoms): 497 to 632 s each on 16 vCPUs (AMD EPYC, Intel Xeon).", "single points with a core hole in r²SCAN, then LAK, then HSE06, in VASP, 2 runs (169 atoms): 4,671 to 4,805 s each on 16 vCPUs (AMD EPYC, Intel Xeon).", "LAK ground state, with core levels and field gradients, in VASP (169 atoms): 537 s on 16 vCPUs (Intel Xeon).", "HSE06 ground state, with core levels and field gradients, in VASP (169 atoms): 3,799 s on 16 vCPUs (AMD EPYC)."]}